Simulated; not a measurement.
{"formula": "CoAu3Sn6", "space_group": "P2_1/c", "property": "magnetic ground state among collinear orders", "method": {"name": "r²SCAN", "program": "dft", "known_error": "On metals of V to Ni other than oxides and halides in our tests, it told rightly whether a magnet has a net moment or is an antiferromagnet in 82 of 96, made strong magnets' net moments 14% too large on average, and gave moments to 13 of 22 that have no magnetic order. Its competing phases and elements may have used any of our builds. Put on one zero, their energies agreed within 0.13 meV per atom in nine of ten, but about one magnetic run in fifty ended in another state."}, "notes": ["The moments are spins alone, and a site's is that within a sphere whose radius is about 0.4 of its atom's shortest bond.", "The values with spin–orbit coupling rest on a further run, with no atom moved and the spins started along c. All the others leave it out.", "r²SCAN puts the magnetic metals Cr, Fe and Co too low in energy beside many of their compounds, so one that has been made can seem unstable, most of all where that element is among its competing phases. r²SCAN puts grey tin, the reference for Sn, about 0.1 eV per atom too far below white tin, the metal (against the real difference in Mehl et al., arXiv:2010.07168). So a metal's formation energy can be about 0.1 eV too high for each Sn atom, as our fit to measured intermetallics also finds, with a wide scatter. That changes its energy above the hull only where elemental Sn is a competing phase.", "Plain r²SCAN's moments in the antiferromagnetic metals that we tested were about right where the measured ones are large, but 1 to 2 μB too high where those are about 2 μB or less. Plain r²SCAN also gives moments, small or large, to many metals that have no magnetic order."], "caution": "Some of these results are doubtful; see the notes after them.", "structure": {"cell": {"a": 7.038, "b": 6.584, "c": 11.592, "beta": 123.59}, "sites": [["Co", "2a", 0, 0, 0], ["Au", "2d", 0.5, 0, 0.5], ["Au", "4e", 0.1909, 0.1748, 0.7063], ["Sn", "4e", 0.0867, 0.1712, 0.4186], ["Sn", "4e", 0.2448, 0.6298, 0.4071], ["Sn", "4e", 0.3867, 0.5541, 0.7293]], "relaxed_in": "r²SCAN", "starting_structure": "a calculated one from the Alexandria database"}, "values": {"magnetic_order": "antiferromagnetic", "kind_of_order_is_decided_in_this_method": true, "net_moment_μB_per_formula_unit": 0.0, "site_moments_μB": {"Co": [0.9, -0.9, 0.84, -0.84]}, "with_spin_orbit": {"sizes_of_spin_moments_μB": {"Co": 0.81}}, "without_it_on_the_same_k_points": {"sizes_of_spin_moments_μB": {"Co": 0.8}}, "list_of_orders": [{"order": "spins opposed in all of the Co–Co pairs at 6.59 Å, half at 6.66 Å, half at 6.95 Å and none at 7.02 Å", "energy_meV_per_magnetic_atom": -12.0}, {"order": "the ground state's order (spins opposed in all of the Co–Co pairs at 6.59 Å, half at 6.66 Å, half at 6.95 Å and all at 7.02 Å)", "energy_meV_per_magnetic_atom": -6.5}, {"order": "spins opposed in none of the Co–Co pairs at 6.59 Å, all at 6.66 Å, all at 6.95 Å and none at 7.02 Å", "energy_meV_per_magnetic_atom": -6.1}, {"order": "spins opposed in none of the Co–Co pairs at 6.59 Å, half at 6.66 Å, half at 6.95 Å and none at 7.02 Å", "energy_meV_per_magnetic_atom": -5.0}, {"order": "parallel spins (0.4 μB on Co)", "energy_meV_per_magnetic_atom": 0}]}, "ground_state": {"method": "r²SCAN", "program": "dft", "energy_above_hull_meV_per_atom": 66}, "notes_on_the_results": {"notes": ["By their coarse meshes of k-points, the list's energies can be several meV off.", "Spins are opposed in all of the Co–Co pairs at 6.58 Å and in half at 6.67 Å. The spins form alternating (1 1 −1) layers, 4.8 Å apart. With its spins parallel, the net moment is 0.71 μB per formula unit, which counts the spin outside the spheres too.", "This is the lowest state found from nine collinear starts. The list's distances and energies, per Co, are from rougher runs with fewer k-points, on the structure relaxed from parallel spins. With the two compared states relaxed and with the full k-points, this state lies 5.7 meV per Co below parallel spins. The order that is lowest in the list ends 6.5 meV per Co above this one. The list leaves out further states, from −3.3 up.", "In its magnetic order, a distortion strains the crystal by up to 0.2% and shifts atoms by up to 0.01 Å, which is averaged out in the structure that is given."]}}